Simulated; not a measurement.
{"formula": "KGaHfCl6", "space_group": "P-31c", "property": "orbital make-up of the electronic states", "method": {"name": "r²SCAN+rVV10, with Löwdin's projections of the states", "program": "our DFT code", "known_error": "In our tests on 61 crystals, our DFT code and VASP agreed within 0.05 eV on a centre and 1 point on a share nine times in ten, but another choice of orbitals often changes a share by 10 to 60% of itself, and typically moves a centre by 0.1 eV, or by 0.3 for an early metal's d and 0.7 for a metal's p."}, "notes": ["Our DFT code projects the states on free atoms' orbitals, made orthogonal by Löwdin's method, and our own script averages over energy, so counts and shares are approximate.", "A shell's centre is the mean energy of the middle 80% of its filled states, over all its element's atoms, and its marks are the means around their 10% and 90% points. Its count includes its share of the bonds, so a formally empty shell has one too.", "Energies are from the valence-band top, and states are counted down to −17 eV. A shell may have gaps between its marks, so its centre is a mean and needn't be a level. Weight in a distant band can pull a mark far out, and the centre too.", "The shares of the highest filled and the lowest empty state are means over any states that are degenerate with them. Those within 0.3 eV can differ, since a flatter band nearby can outweigh that state.", "The rest of the states lies in shells that aren't named, such as most elements' outer s, or in no orbital, as between the atoms. Most metals' empty p shells aren't projected on, so their neighbours' counts and shares take in part of that weight.", "These states are calculated without spin–orbit coupling, which would split Hf 5d.", "The remaining notes are on the crystal's structure and ground state.", "The gap of a halide in r²SCAN+rVV10 is typically 25 to 35% too narrow, by our tests."], "structure": {"cell": {"a": 7.356, "c": 11.229}, "sites": [["K", "2c", "1/3", "2/3", 0.25], ["Ga", "2b", 0, 0, 0], ["Hf", "2d", "2/3", "1/3", 0.25], ["Cl", "12i", 0.0642, 0.3901, 0.624]], "relaxed_in": "r²SCAN+rVV10", "starting_structure": "a calculated one from the Alexandria database"}, "values": {"filled_shells": {"K 3p": {"electrons_per_atom": 6.0, "centre_eV": -12.1, "lower_mark_eV": -12.2, "upper_mark_eV": -12.1}, "Ga 4s": {"electrons_per_atom": 2.0, "centre_eV": -2.52, "lower_mark_eV": -4.8, "upper_mark_eV": -0.4}, "Ga 4p": {"electrons_per_atom": 0.7, "centre_eV": null, "lower_mark_eV": null, "upper_mark_eV": -1.8}, "Hf 5d": {"electrons_per_atom": 2.4, "centre_eV": null, "lower_mark_eV": null, "upper_mark_eV": -2.5}, "Cl 3p": {"electrons_per_atom": 5.4, "centre_eV": -2.38, "lower_mark_eV": -3.8, "upper_mark_eV": -1.2}}, "shares_within_0.3_eV_of_the_valence_band_top_percent": {"Cl 3p": 56, "Ga 4s": 40, "Hf 5d": 1, "the rest": 2}, "shares_within_0.3_eV_of_the_conduction_band_bottom_percent": {"Hf 5d": 63, "Ga 4p": 20, "Cl 3p": 11, "the rest": 6}, "shares_of_the_highest_filled_state_percent": {"Cl 3p": 58, "Ga 4s": 40, "the rest": 1}, "shares_of_the_lowest_empty_state_percent": {"Hf 5d": 61, "Ga 4p": 27, "Cl 3p": 7, "the rest": 5}}, "ground_state": {"method": "r²SCAN+rVV10", "program": "our DFT code", "energy_above_hull_meV_per_atom": 72, "magnetic_order": "none"}, "notes_on_the_results": {"notes": ["Part of Ga 4p lies far down, among the s bands, which pull its lower mark down to −14.7 eV, and can pull its centre too, which comes out at −5.23 eV, so neither is given as a value.", "Part of Hf 5d lies far down, among the s bands, which pull its lower mark down to −14.6 eV, and can pull its centre too, which comes out at −4.46 eV, so neither is given as a value.", "The highest energy at which K 3p holds most of the states is −12.05 eV, and the next band begins 6.90 eV above that."]}, "run_times": {"this_property": ["Our DFT code, r²SCAN+rVV10 single point with density of states (18 atoms, 48 k-points, 405-point k-mesh for the density of states): 50 s on 16 vCPUs (Intel Xeon)."]}}